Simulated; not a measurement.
{"formula": "NaMnSeS", "space_group": "Pmmn", "property": "effective masses", "method": {"name": "r²SCAN without spin–orbit coupling or phonons, as the bare bands' conductivity masses, averaged over each edge's carriers at 300 K", "program": "The DFT code and BoltzTraP2 26.3.1", "known_error": "We have no test on magnets, whose masses depend strongly on the functional."}, "notes": ["A carrier's mass is the harmonic mean over directions.", "The distance to the next band is the least at one k-point, among the states within 0.1 eV of the edge.", "The masses are averaged over magnetic domains.", "The moments are held in their order, which a real crystal may have lost at 300 K. Another order, even of nearly the same energy, can halve or double a heavy mass.", "The remaining notes are on the crystal's structure and ground state.", "r²SCAN can choose the wrong magnetic order, or give one to a crystal that really has none."], "caution": "Some of these results are doubtful; see the notes after them.", "structure": {"origin_choice": 2, "cell": {"a": 3.539, "b": 5.753, "c": 7.96}, "sites": [["Na", "2a", 0.25, 0.25, 0.1374], ["Mn", "2a", 0.25, 0.25, 0.6113], ["Se", "2b", 0.25, 0.75, 0.1706], ["S", "2b", 0.25, 0.75, 0.5848]], "relaxed_in": "r²SCAN", "starting_structure": "a calculated one, made by putting other elements into a structure from the Materials Project or the Crystallography Open Database and relaxing it with the learned potential PET-OMat"}, "values": {"electron_mass_mₑ": 0.92, "electron_masses_by_direction_mₑ": {"along a": 0.35, "along c": 3.3, "along b": 7.9}, "electron_density_of_states_mass_mₑ": 2.8, "effective_density_of_conduction_states_at_300_K_per_cm3": 1.2e+20, "distance_to_the_next_conduction_band_of_its_spin_eV": 0.04, "hole_mass_mₑ": 0.62, "hole_masses_by_direction_mₑ": {"along b": 0.27, "along a": 1.1, "along c": 5.2}, "hole_density_of_states_mass_mₑ": 1.1, "effective_density_of_valence_states_at_300_K_per_cm3": 3e+19, "distance_to_the_next_valence_band_of_its_spin_eV": 0.73}, "ground_state": {"method": "r²SCAN", "program": "dft", "energy_above_hull_meV_per_atom": 1, "magnetic_order": "antiferromagnetic"}, "notes_on_the_results": {"notes": ["The gap of these bands, 0.37 eV, is well under HSE06's, 0.88, but HSE06 can overstate the gaps of such compounds, so either may be the nearer.", "The real crystal may be a metal, without these band edges.", "The magnetic cell is twice as large as the crystal's primitive cell. That folds the bands, so the next band can be the same one, brought from another wavevector.", "The remaining notes are on the crystal's structure and ground state.", "In its magnetic order, a distortion strains the crystal by up to 0.3%, which is averaged out in the structure that is given.", "Without a U, the gap in r²SCAN of a compound with moments on an open d shell can be several times too narrow."]}, "run_times": {"this_property": ["r²SCAN single point with band energies, 7 runs (16 atoms, 128 k-points, spin-polarised): from 13 s (bands at 1 k-point) to 47 s (bands at 320 k-points) on 16 vCPUs, summing to 3.0 min.", "BoltzTraP2, band interpolation and Boltzmann transport (16 atoms, 8 bands, 590 irreducible k-points): 54 s on 4 vCPUs (Intel Xeon).", "Together these used 52 vCPU-minutes."]}}